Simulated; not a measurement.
{"formula": "CuMnInTe3", "space_group": "Cm", "property": "surface energy and band edges", "of": {"face": "(2 0 -1)", "terminations": ["half a plane of Mn, with Te at 0.27 Å beneath it as cut", "half a plane of Mn, with Te at 1.39 Å beneath it as cut"]}, "method": {"name": "r²SCAN+rVV10 on a slab", "program": "dft"}, "notes": ["The cut leaves half of one plane on each side, and a face that ends in a whole plane can have very different values.", "The cut breaks 6.2 Mn–Te (2.70 to 2.74 Å) and 3.1 Cu–Te (2.59 Å) bonds per nm², for the two new faces together.", "The slab's two sides differ, so its energy and stress are their means, and any pair of numbers is in the order of the terminations.", "The slab is bare and stoichiometric. A learned potential (PET-OMat) chose its cut.", "The values leave out spin–orbit coupling.", "The remaining notes are on the crystal's structure and ground state.", "Without a U, the gap in r²SCAN+rVV10 of a compound with moments on an open d shell can be several times too narrow.", "r²SCAN+rVV10 can choose the wrong magnetic order, or give one to a crystal that really has none."], "caution": "Some of these results are doubtful; see the notes after them.", "structure": {"cell": {"a": 14.604, "b": 4.397, "c": 6.221, "beta": 115.18}, "sites": [["Cu", "2a", 0, 0, 0], ["Mn", "2a", 0.3388, 0, 0.3271], ["In", "2a", 0.6647, 0, 0.6404], ["Te", "2a", 0.161, 0, 0.924], ["Te", "2a", 0.4959, 0, 0.2074], ["Te", "2a", 0.8464, 0, 0.5891]], "relaxed_in": "r²SCAN+rVV10", "starting_structure": "a calculated one from the Materials Project", "slab": {"atoms": 72, "thickness_A": 16.9, "surface_cell": {"a": 8.79, "b": 15.25, "gamma": 73.3}}}, "values": {"mean_surface_energy_J_per_m2": null, "ionisation_energy_eV": null, "electron_affinity_eV": null}, "ground_state": {"method": "r²SCAN+rVV10", "program": "dft", "energy_above_hull_meV_per_atom": 24, "magnetic_order": "antiferromagnetic"}, "notes_on_the_results": {"notes": ["As cut, the slab has an electric field inside, from a polar cut or from charge that passes between its sides, and it wasn't relaxed. Another termination of this face needn't have one. Such a field tilts a slab's levels, and makes its energy depend on its thickness. So its figures are unreliable, and none is given as a value."], "on_the_method": {"known_error": "None applies, since it gives no value."}}, "run_times": {"this_property": ["The learned potential PET-OMat, first guess at the structure, which DFT may not use (12 atoms): 6 s on 4 vCPUs (AMD EPYC).", "The learned potential PET-OMat, screening and relaxations of candidate slabs, 5 runs (at most 96 atoms): from 27 s (1 face) to 5.8 min (15 faces) on 16 vCPUs, summing to 9.9 min.", "r²SCAN+rVV10 relaxation in a fixed cell, 2 runs (3 k-points, spin-polarised, cell with vacuum): 3.5 min (60 atoms, 7 steps) and 8.0 min (96 atoms, 6 steps) on 16 vCPUs (Intel Xeon).", "r²SCAN+rVV10 single point, 30 runs (spin-polarised): from 14 s (12 atoms, 44 k-points) to 39 min (60 atoms, 35 k-points, cell with vacuum) on 16 vCPUs, summing to 2.7 h.", "r²SCAN+rVV10 single point with band energies, 2 runs (spin-polarised): 9 s (12 atoms, 24 k-points, bands at 1 k-point) and 14 min (96 atoms, 4 k-points, bands at 11 k-points, cell with vacuum) on 16 vCPUs (Intel Xeon).", "HSE06 single point with band energies (12 atoms, 24 k-points, bands at 5 k-points, spin-polarised): 85 s on 16 vCPUs (Intel Xeon).", "HSE06 single point (60 atoms, 2 k-points, spin-polarised, cell with vacuum): 7.9 min on 16 vCPUs (Intel Xeon).", "Together these used 54 vCPU-hours.", "These runs were for 9 cuts of its faces together."]}}